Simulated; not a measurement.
{"formula": "TbRuGa3", "space_group": "Pm-3m", "property": "orbital make-up of the electronic states", "method": {"name": "r²SCAN, with Löwdin's projections of the states", "program": "our DFT code", "known_error": "In our tests on 61 crystals, our DFT code and VASP agreed within 0.05 eV on a centre and 1 point on a share nine times in ten, but another choice of orbitals often changes a share by 10 to 60% of itself, and typically moves a centre by 0.1 eV, or by 0.3 for an early metal's d and 0.7 for a metal's p."}, "notes": ["Our DFT code projects the states on free atoms' orbitals, made orthogonal by Löwdin's method, and our own script averages over energy, so counts and shares are approximate.", "A shell's centre is the mean energy of the middle 80% of its filled states, over all its element's atoms, and its marks are the means around their 10% and 90% points. Its count includes its share of the bonds, so a formally empty shell has one too.", "Energies are from the Fermi level, and states are counted down to −12 eV, or −17 for Tb 5d, Ga 4s and Ga 4p. A shell may have gaps between its marks, so its centre is a mean and needn't be a level. Weight in a distant band can pull a mark far out, and the centre too.", "Densities of states are of both spins, and are converged to about 5%, except beside narrow peaks and in dips. Those at the Fermi level are averaged over about 0.1 eV, so beside a steep edge they take in its tail.", "The rest of the states lies in shells that aren't named, such as most elements' outer s, or in no orbital, as between the atoms. Most metals' empty p shells aren't projected on, so their neighbours' counts and shares take in part of that weight.", "The d shell of Tb is wide enough to take in part of the neighbours' states, so its weight in the filled states and at the Fermi level can be too high.", "The remaining notes are on the crystal's structure and ground state.", "Tb is calculated as trivalent, with its 4f electrons held in the core, so their moment and levels are left out. Its PAW file is pslibrary's, regenerated with an added f projector that was set by agreement with VASP."], "structure": {"cell": {"a": 6.39}, "sites": [["Tb", "3c", 0, 0.5, 0.5], ["Ru", "3d", 0.5, 0, 0], ["Ga", "1b", 0.5, 0.5, 0.5], ["Ga", "8g", 0.2093, 0.2093, 0.2093]], "relaxed_in": "r²SCAN", "starting_structure": "a calculated one from the Materials Project"}, "values": {"filled_shells": {"Tb 5d": {"electrons_per_atom": 2.4, "centre_eV": -2.69, "lower_mark_eV": -6.8, "upper_mark_eV": -0.5}, "Ru 4d": {"electrons_per_atom": 7.4, "centre_eV": -2.06, "lower_mark_eV": -4.4, "upper_mark_eV": -0.7}, "Ga 4s": {"electrons_per_atom": 1.0, "centre_eV": -6.59, "lower_mark_eV": -9.3, "upper_mark_eV": -2.7}, "Ga 4p": {"electrons_per_atom": 2.0, "centre_eV": -3.18, "lower_mark_eV": -7.5, "upper_mark_eV": -0.7}}, "states_at_the_fermi_level_per_eV_per_atom": 0.34, "mean_states_per_eV_per_atom_in_ranges_from_the_fermi_level": {"−1.5 to 0 eV": 0.68, "−0.3 to 0 eV": 0.53, "0 to 0.3 eV": 0.27, "0 to 1.5 eV": 0.35}, "shares_at_the_fermi_level_percent": {"Ru 4d": 39, "Ga 4p": 31, "Tb 5d": 20, "Ga 4s": 7, "the rest": 3}, "states_at_the_fermi_level_per_eV_per_atom_of_its_element": {"Tb 5d": 0.34, "Ru 4d": 0.67, "Ga 4s": 0.038, "Ga 4p": 0.18}}, "ground_state": {"method": "r²SCAN", "program": "our DFT code", "energy_above_hull_meV_per_atom": 10, "magnetic_order_without_4f_moments": "none"}, "notes_on_the_results": {"notes": ["Within 1.5 eV of the Fermi level the density of states, per eV and atom and averaged over about 0.1 eV, is highest (1.09) at −1.10 eV. Within 1.5 eV of the Fermi level it is lowest (0.22) at +0.90 eV."]}, "run_times": {"this_property": ["Our DFT code, r²SCAN single point with density of states (15 atoms, 6×6×6 k-mesh, 11×11×11 k-mesh for the density of states): 17 s on 16 vCPUs (AMD EPYC)."]}}